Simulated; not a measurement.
{"formula": "Ta3Nb2", "space_group": "I4/mmm", "property": "optical response and colour of a metal", "method": {"name": "r²SCAN", "program": "dft", "known_error": "In our tests on 21 metals, its reflectance near 633 nm missed the measured one by 4 percentage points in the median, but by 19 to 28 in copper, TiN and AuAl₂, and in an earlier test by 38 in VN."}, "notes": ["The spectrum is that of independent particles, without local fields or spin–orbit coupling. The free electrons' damping isn't calculated, but taken as 0.1 eV. The transitions between bands are smeared by 0.1 eV, and their lifetimes, which would smooth peaks and dips, are left out.", "A reflectance is a flat surface's at normal incidence, and the colour is that of its mirror reflection in daylight. They and ε are means over polarisations. The film is free-standing and has that mean ε, and the sunlight is AM1.5G. The sphere is far smaller than the wavelength, and a value for a range is a mean over photon energy. The dip is the lowest clear local minimum from 390 to 750 nm, and its place is only rough.", "The lowest plasmon is taken as the first energy at which ε₁ rises through zero with an ε₂ under 2, or under 5 if that zero is sharp. The strongest peak of energy loss can lie far higher. Over 8 eV ε₁ often grazes zero, so the plasmon can be many eV wide, and another zero could have counted. Its energy hasn't been tested against measurement."], "structure": {"cell": {"a": 3.304, "c": 16.508}, "sites": [["Ta", "2a", 0, 0, 0], ["Ta", "4e", 0, 0, 0.1995], ["Nb", "4e", 0, 0, 0.4]], "relaxed_in": "r²SCAN", "starting_structure": "a calculated one from the Alexandria database"}, "values": {"unscreened_plasma_energy_of_free_electrons_eV": 8.45, "least_unscreened_plasma_energy_over_polarisations_eV": 8.09, "polarisation_of_plasmon_and_onset": "none, as they are those of the mean ε", "lowest_plasmon_eV": 13.79, "interband_onset_eV": null, "reflectance_percent": {"450 nm": 47, "550 nm": 42, "633 nm": 49, "650 nm": 53}, "permittivity_at_633_nm": {"ε1": -2.9, "ε2": 9.2}, "dip_in_reflectance": {"wavelength_nm": 570, "reflectance_percent": 42}, "interband_ε2": {"0.5 eV": 12, "0.75 eV": 6.0, "1 eV": 6.5, "1.25 eV": 8.3, "1.5 eV": 8.5, "2 eV": 8.6, "3 eV": 18, "5 eV": 20}, "plasmonic_quality_−ε1/ε2_at_633_nm": 0.32, "colour_CIELAB": {"L*": 72, "a*": 5, "b*": -4, "C*": 7}, "sunlight_absorbed_by_an_opaque_piece_percent": 32, "daylight_through_a_10_nm_film_percent": 36, "width_of_hyperbolic_range_eV": 0.0, "absorption_of_a_small_sphere_in_water_um2_per_um3": {"400 to 700 nm": 16, "700 to 1350 nm": 4.1}, "mean_interband_ε2_from_800_to_2500_nm": 7.6}, "ground_state": {"method": "r²SCAN", "program": "dft", "energy_above_hull_meV_per_atom": 9, "magnetic_order": "none"}, "notes_on_the_results": {"notes": ["The free electrons' plasma energy is 8.45 eV (8.6 across c and 8.1 along c). The mean ε₁ first rises through zero at 2.08 eV, but with an ε₂ of 10 that is too damped to count as a plasmon. The lowest zero that is sharp, or has little loss, is the plasmon at 13.79 eV.", "Up to 8 eV, the mean ε₂ of the transitions between bands has local peaks of 18 at 3.0 eV and 21 at 5.3 eV. It is already over 1 at 0.3 eV, the lowest energy that is looked at, so no onset is given. A clear window, in which it stays under 1 just above the plasmon, is looked for only where the plasmon lies under 5 eV.", "Between 0.5 and 5 eV, a small sphere of it in water absorbs with its most prominent peak at 1.93 eV, where its cross-section for each volume is 23 μm² per μm³ and ε is −3.9 + 9.0i for the polarisation that absorbs most. The sphere's plasmon needs ε₁ near −3.5 and a small ε₂.", "From 3.34 eV to 3.59 eV, ε₁ is negative for one polarisation and positive for another, and that is the widest of several such stretches. But to count as hyperbolic it has to be larger in size than ε₂ in both, and no such range is 0.05 eV wide. Within that stretch it comes nearest at 3.44 eV, where ε is 0.48 + 16i across c and −0.40 + 16i along c."]}, "run_times": {"this_property": ["r²SCAN single point with independent-particle optics (5 atoms, 675 k-points, 53 empty bands): 3.4 min on 4 vCPUs (AMD EPYC)."]}}